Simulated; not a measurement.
{"formula": "V3(P2S6)2", "space_group": "C2", "property": "band gap", "method": {"name": "HSE06, without phonons or spin–orbit coupling", "program": "dft", "known_error": "In our tests on 44 magnetic insulators of 3d metals, HSE06 missed the measured gap, mostly an edge of absorption, by 0.7 eV on average, and was usually too wide."}, "notes": ["The least direct gap is taken within one spin.", "HSE06's band edges were sought on its k-mesh, at points where the ground state's bands lie at or near their edges, and where its own levels pointed to a narrower gap. So a place that symmetry doesn't fix is usually taken from those bands, and is only rough.", "HSE06 can open a false gap in a magnetic chalcogenide, pnictide or intermetallic compound of V, Cr, Fe, Co or Ni that is really a metal, or make a real gap far too wide: in one of our tests three times the measured one.", "Coordinates of k are in the reciprocal axes of the conventional cell.", "The remaining notes are on the crystal's structure and ground state.", "Without a U, r²SCAN+rVV10 can turn an insulating sulfide or selenide with moments into a metal, as r²SCAN did GaV₄S₈ in our tests, though most such metals had no gap in HSE06 either.", "r²SCAN+rVV10 can give a metal moments that are too large, or that the real one lacks, and can choose the wrong order."], "caution": "The crystal's structure or ground state is in some doubt; see the notes after the results.", "values": {"band_gap_eV": 0.83, "gap_type": "indirect", "valence_top_at": "near k = (0.15, 0, 0.38)", "conduction_bottom_at": "near k = (0.67, 0, −0.33)", "least_direct_gap_eV": 0.94, "least_direct_gap_at": "near k = (0.24, 0, 0.27)"}, "structure": {"cell": {"a": 5.885, "b": 10.238, "c": 12.879, "beta": 99.08}, "sites": [["V", "2a", 0, 0, 0], ["V", "2a", 0, 0.3347, 0], ["V", "2b", 0, 0.8404, 0.5], ["P", "4c", 0.0289, 0.6671, 0.0854], ["P", "4c", 0.031, 0.1632, 0.5849], ["S", "4c", 0.1014, 0.9886, 0.3757], ["S", "4c", 0.1201, 0.1675, 0.8767], ["S", "4c", 0.125, 0.4991, 0.8755], ["S", "4c", 0.1258, 0.6774, 0.3761], ["S", "4c", 0.126, 0.8355, 0.8764], ["S", "4c", 0.1521, 0.3197, 0.3761]], "relaxed_in": "r²SCAN+rVV10", "starting_structure": "a calculated one from the Materials Project"}, "ground_state": {"method": "r²SCAN+rVV10", "program": "dft", "energy_above_hull_meV_per_atom": 14, "band_gap_eV": 0.0, "magnetic_order": "ferrimagnetic", "kind_of_order_is_decided_in_this_method": false}, "notes_on_the_results": {"notes": ["Both edges belong to the majority spin.", "The structure was relaxed as a metal's, since r²SCAN+rVV10 leaves it no gap.", "The remaining notes are on the crystal's structure and ground state.", "The magnetic order is undecided, since the lowest states are too close to rank with confidence."]}, "run_times": {"this_property": ["HSE06 single point with band energies, 2 runs (19 atoms, 45 k-points, spin-polarised): 2.4 min (bands at 10 k-points) and 2.9 min (bands at 14 k-points) on 16 vCPUs (AMD EPYC).", "HSE06 single point with band energies (19 atoms, 45 k-points, bands at 10 k-points, spin-polarised): 79 s on 32 vCPUs (AMD EPYC).", "PBEsol+U single point, 6 runs (19 atoms, 9 k-points, spin-polarised): 10 to 20 s each on 4 vCPUs (AMD EPYC), summing to 98 s.", "PBEsol+U search for the lowest filling of the orbitals (19 atoms, 9 k-points, spin-polarised, light settings): 79 s on 4 vCPUs (AMD EPYC).", "Together these used 2.3 vCPU-hours."]}}